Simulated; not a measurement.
{"formula": "Na2GaAlO4", "space_group": "I-4", "property": "relaxed structure and formation energy", "method": {"name": "r²SCAN", "program": "dft", "known_error": "On oxides and halides in our tests, it missed measured formation enthalpies by 0.07 eV per atom and volumes by 1% on average. Its competing phases and elements may have used any of our builds. Put on one zero, their energies agreed within 0.13 meV per atom in nine of ten, but about one magnetic run in fifty ended in another state."}, "notes": ["A learned potential took the relaxation's first steps, and DFT finished it. No distortion of lower symmetry was looked for, except any that an order of spins or orbitals brings, so the crystal may be unstable against one.", "The hull is built from a list of measured and predicted phases of these elements, in the same method. Most of those were relaxed by a learned potential and then loosely by DFT, which in a few left the potential's cell as it was.", "A label such as Na1 counts that element's sites, in the structure's order.", "The formation energy is relative to bcc Na, α-Ga, fcc Al and O₂ molecules.", "Our list of phases has no other structure of this formula, so none was compared.", "The gap in r²SCAN is typically 20 to 30% too narrow, by our tests."], "structure": {"cell": {"a": 5.093, "c": 7.699}, "sites": [["Na", "2a", 0, 0, 0], ["Na", "2c", 0, 0.5, 0.25], ["Ga", "2b", 0, 0, 0.5], ["Al", "2d", 0, 0.5, 0.75], ["O", "8g", 0.1658, 0.2574, 0.6282]], "relaxed_in": "r²SCAN", "before_relaxation": {"source": "a calculated one from the Alexandria database", "space_group": "I-4", "cell": {"a": 5.135, "c": 7.895}, "sites": [["Na", "2a", 0, 0, 0], ["Na", "2c", 0, 0.5, 0.25], ["Ga", "2b", 0, 0, 0.5], ["Al", "2d", 0, 0.5, 0.75], ["O", "8g", 0.1643, 0.2575, 0.6286]]}}, "values": {"formation_energy_eV_per_atom": -2.425, "energy_above_hull_meV_per_atom": 13, "cohesive_energy_eV_per_atom": 4.92, "band_gap_eV": 4.21, "gap_is_direct": false, "least_direct_gap_eV": 4.36, "density_g_per_cm3": 3.44, "volume_Å3_per_atom": 12.48, "magnetic_order": "none", "dimensions_of_bonding": 3, "is_polar": false, "nearest_neighbours_Å": {"Al–O": 1.77, "Ga–O": 1.85, "Na–O": 2.32}, "neighbours": {"Na1": "4 O at 2.32 Å [NaO₄, with angles of 100 and 130°]", "Na2": "4 O at 2.34 Å [NaO₄, with angles of 99 and 133°]", "Ga": "4 O at 1.85 Å [GaO₄ tetrahedron, angles 107 to 115°]", "Al": "4 O at 1.77 Å [AlO₄ tetrahedron, angles 106 to 116°]", "O": "1 Al at 1.77 Å, 1 Ga at 1.85 Å (Al–O–Ga 124°) and 2 Na at 2.32 and 2.34 Å"}, "shortest_distances_of_other_pairs_Å": {"Na–Na": 3.19, "Na–Ga": 3.19, "Na–Al": 3.19, "Ga–Al": 3.19}, "lowest_mixture_of_other_formulas": [{"formula": "NaAlO2", "space_group": "Pna2_1", "share_of_atoms": 0.5, "formation_energy_eV_per_atom": -2.814, "structure_is_from": "the Materials Project"}, {"formula": "NaGaO2", "space_group": "Pna2_1", "share_of_atoms": 0.5, "formation_energy_eV_per_atom": -2.06, "structure_is_from": "the Materials Project"}], "energy_above_that_mixture_meV_per_atom": 13}, "notes_on_the_results": {"notes": ["Through its 4 O, each Na shares corners with 4 Na (Na–O–Na 86°), 4 Ga and 4 Al. Through its 4 O, Ga shares corners with 8 Na and 4 Al. Through its 4 O, Al shares corners with 8 Na and 4 Ga.", "No moments survive from a start with parallel spins.", "The band gap is indirect, from the zone-boundary point k = (0.5, 0, 0.5) to Γ. The least direct gap lies at Γ. Here k is in the reciprocal axes of the conventional cell."]}, "run_times": {"relaxation_and_ground_state": ["The learned potential PET-MAD, first guess at the structure, which DFT may not use (8 atoms): 12 s on 4 vCPUs (Intel Xeon).", "r²SCAN single point, 2 runs (8 atoms): 4 s (5×5×5 k-mesh, spin-polarised) and 6 s (400 k-points) on 4 vCPUs (AMD EPYC).", "r²SCAN relaxation (8 atoms, 5×5×5 k-mesh, 6 steps): 7 s on 4 vCPUs (AMD EPYC).", "r²SCAN single point with band energies, 2 runs (8 atoms, 5×5×5 k-mesh): 7 s (bands at 10 k-points) and 9 s (bands at 79 k-points) on 4 vCPUs (Intel Xeon).", "Together these used 3.0 vCPU-minutes."]}}